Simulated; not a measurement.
{"formula": "Bi2Sn2Te2S3", "space_group": "P-3m1", "property": "dielectric response", "method": {"name": "r²SCAN perturbation theory for the field, and r²SCAN+rVV10 finite displacements for the vibrations, at 0 K", "program": "dft", "known_error": "In our tests against measurements, in r²SCAN, electronic permittivities were typically 5% off (81 crystals)."}, "notes": ["The remaining notes are on the crystal's structure and ground state.", "The ground state's two gaps alone don't show whether spin–orbit coupling has inverted the bands.", "Without spin–orbit coupling, the gap in r²SCAN+rVV10 of a compound of Pb, Bi or Po can be far wider than the real one, as it is in PbTe and Bi₂Te₃.", "With spin–orbit coupling a gap in r²SCAN+rVV10 is usually too narrow, unless the bands are inverted, so it needn't be nearer the real one than the gap without."], "caution": "Some of these results are doubtful; see the notes after them.", "values": {"static_permittivity": null, "electronic_permittivity": null, "ionic_permittivity": null, "refractive_index": null, "principal_refractive_indices": null, "birefringence": null, "reflectance_below_the_gap": null, "electronic_polarisability_Å3_per_formula_unit": null, "static_permittivity_tensor": null, "electronic_permittivity_tensor": null, "born_charges_e": null, "infrared_active_frequencies_cm-1": null, "permittivity_that_each_adds": null, "other_optical_frequencies_cm-1": null, "highest_polar_longitudinal_frequency_cm-1": null}, "structure": {"cell": {"a": 4.193, "c": 16.81}, "sites": [["Bi", "2c", 0, 0, 0.2983], ["Sn", "2d", "1/3", "2/3", 0.0969], ["Te", "2d", "1/3", "2/3", 0.4055], ["S", "1a", 0, 0, 0], ["S", "2d", "1/3", "2/3", 0.8081]], "relaxed_in": "r²SCAN+rVV10", "starting_structure": "a calculated one, made by putting other elements into a structure from the Materials Project or the Crystallography Open Database and relaxing it with the learned potential PET-OMat"}, "ground_state": {"method": "r²SCAN+rVV10", "program": "dft", "energy_above_hull_meV_per_atom": 45, "magnetic_order": "none"}, "notes_on_the_results": {"notes": ["The numbers that follow are only as calculated, and are too unsure to count as results. In r²SCAN+rVV10 the least direct gap is only 0.22 eV, under our limit of 0.3 eV, below which the response to a field may not be converged.", "Electronic permittivity ε∞, with the ions held: 22.71 in the plane of a and b and 16.85 along c, with a mean of 20.75. Well below the gap and above the vibrations, the mean gives a refractive index of 4.555, and the birefringence is 0.661, with the lower index for a field along c. The least direct gap is only 0.22 eV in r²SCAN+rVV10, whose gaps are usually too narrow, and spin–orbit coupling is left out, so the electronic permittivity and the figures that follow from it may be far off.", "Born charges in e, as means over directions: Bi +5.24 (principal values +3.15, +6.29 and +6.29), Sn +4.85 (principal values +3.29, +5.63 and +5.63), Te −2.57 (principal values −3.35, −3.35 and −1.01), S1 −4.81 (principal values −5.55, −5.55 and −3.35), S2 −5.11 (principal values −5.79, −5.79 and −3.76).", "The static permittivity is too unsure to count as a result. A vibration at Γ is imaginary, at 32i cm⁻¹, so in r²SCAN+rVV10 the crystal would distort, unless zero-point motion or heat holds it. The ions' response holds only at a minimum. Moving the atoms along the vibration at 32i cm⁻¹ would lower the space group to Cm or C2, or further, depending on how its components are combined. From the electrons and the real vibrations alone, the static permittivity would be 114 in the plane of a and b and 29.1 along c, with a mean of 85.6. That leaves out a polar vibration that came out imaginary or at zero, so a real crystal's value may be far higher for a field along that vibration's dipole.", "Optical vibrations at Γ, without the longitudinal shift, in cm⁻¹: 32i* (×2), 24 (×2), 41, 53 (×2), 57* (×2), 75*, 104 (×2), 117, 117* (×2), 146*, 160, 163 (×2), 170*, 190* (×2), 226*, 229. Those marked * are infrared-active. The lowest optical vibration's kinetic energy is 60% Sn, 25% S and 15% Te, and the highest one's 88% S. With the field that a long polar wave brings, the polar vibrations reach 227 cm⁻¹ at most, so the highest frequency is still the 229 of one that isn't polar.", "By site, the lowest vibration's kinetic energy is 60% Sn, 15% Te, 15% S2 and 10% S1.", "Spin–orbit coupling more than halves the gap in r²SCAN+rVV10, so these values, which leave it out, may be far off.", "The remaining notes are on the crystal's structure and ground state.", "The crystal's relaxation moved far from the starting structure."]}, "run_times": {"this_property": ["r²SCAN+rVV10 finite-difference Γ-point phonons with their ground state, 2 runs (9 atoms): 36 s (225 k-points) and 4.3 min (784 k-points) on 16 vCPUs.", "r²SCAN DFPT permittivity and Born charges with their ground state (9 atoms, 225 k-points, 2,304-point k-mesh for the density and further k-points of its own for the field's response): 1.8 min on 16 vCPUs (Intel Xeon).", "Together these used 1.8 vCPU-hours."]}}